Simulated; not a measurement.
{"formula": "Ba3MgZn7", "space_group": "Cmcm", "property": "plasma frequency and Fermi velocity", "method": {"name": "r²SCAN", "program": "The DFT code and BoltzTraP2 26.3.1", "known_error": "In our tests on 28 metals, its plasma frequencies missed the measured ones by 13% in the median and were mostly too high, most of all in the magnets Fe and FeSn, at 1.7 and 2.6 times the measured."}, "notes": ["BoltzTraP2 interpolated the bands from 3234 irreducible k-points. The sums over the Fermi surface are at 300 K, without spin–orbit coupling. The plasma frequency is Drude's, unscreened. All electrons are taken to have one mean free path λ, which isn't calculated. Correlations that make electrons heavier are left out."], "structure": {"cell": {"a": 4.37, "b": 21.294, "c": 12.96}, "sites": [["Ba", "4c", 0, 0.2409, 0.25], ["Ba", "8f", 0, 0.1062, 0.5558], ["Mg", "4c", 0, 0.0505, 0.25], ["Zn", "4c", 0, 0.4521, 0.25], ["Zn", "8f", 0, 0.2722, 0.5346], ["Zn", "8f", 0, 0.3706, 0.6536], ["Zn", "8f", 0, 0.481, 0.594]], "relaxed_in": "r²SCAN", "starting_structure": "a calculated one from the Alexandria database"}, "values": {"plasma_frequency_eV": 2.79, "rms_fermi_velocity_1e5_m_per_s": 3.14, "resistivity_times_mean_free_path_1e-16_ohm_m2": 23.4, "lowest_plasma_frequency_eV": 2.01, "highest_plasma_frequency_eV": 3.83, "resistivity_times_mean_free_path_along_best_axis_1e-16_ohm_m2": 13.6, "resistivity_times_mean_free_path_along_worst_axis_1e-16_ohm_m2": 40.9}, "ground_state": {"method": "r²SCAN", "program": "dft", "energy_above_hull_meV_per_atom": 34, "magnetic_order": "none"}, "notes_on_the_results": {"notes": ["The plasma frequency is 3.83 eV along a, 2.16 along c and 2.01 along b, with a root mean square of 2.79. On their own k-mesh, these sums have 0.83 states per eV and atom at the Fermi level.", "The resistivity times λ is 13.6 × 10⁻¹⁶ Ω m² along a, 33.2 along c and 40.9 along b, with a harmonic mean of 23.4."]}, "run_times": {"this_property": ["r²SCAN single point with band energies, 13 runs (22 atoms, 80 k-points): from 12 s (bands at 34 k-points) to 5.6 min (bands at 1,078 k-points) on 16 vCPUs, summing to 25 min.", "BoltzTraP2, band interpolation and Boltzmann transport, 5 runs (22 atoms, 15 bands): from 4 s (34 irreducible k-points) to 12 s (1,104 irreducible k-points) on 4 vCPUs (AMD EPYC), summing to 31 s.", "BoltzTraP2, band interpolation and Boltzmann transport (22 atoms, 15 bands, 3,234 irreducible k-points): 35 s on 32 vCPUs (AMD EPYC).", "Together these used 7.0 vCPU-hours."]}}